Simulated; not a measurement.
{"formula": "ScVN2", "space_group": "P6_3/mmc", "property": "relaxed structure and formation energy", "method": {"name": "r²SCAN", "program": "dft", "known_error": "On compounds other than oxides and halides in our tests, it missed measured formation enthalpies by 0.06 eV per atom and volumes by 1.6% on average. Its competing phases and elements may have used any of our builds. Put on one zero, their energies agreed within 0.13 meV per atom in nine of ten, but about one magnetic run in fifty ended in another state."}, "notes": ["A learned potential took the relaxation's first steps, and DFT finished it. No distortion of lower symmetry was looked for, except any that an order of spins or orbitals brings, so the crystal may be unstable against one.", "The hull is built from a list of measured and predicted phases of these elements, in the same method. Most of those were relaxed by a learned potential and then loosely by DFT, which in a few left the potential's cell as it was.", "In our tests the cohesive energies of 22 transition metals missed by 0.4 eV per atom on average, and a compound carries its elements' errors in proportion.", "The formation energy is relative to hcp Sc (ferromagnetic in r²SCAN, unlike the real metal; the moments lower that metal by about 40 meV per Sc atom), bcc V and N₂ molecules.", "Our list of phases has no other structure of this formula, so none was compared."], "caution": "Some of these results are doubtful; see the notes after them.", "structure": {"cell": {"a": 2.96, "c": 10.203}, "sites": [["Sc", "2a", 0, 0, 0], ["V", "2c", "1/3", "2/3", 0.25], ["N", "4f", "1/3", "2/3", 0.6305]], "relaxed_in": "r²SCAN", "before_relaxation": {"source": "a guess, made by putting other elements into another crystal's structure, and relaxing or resizing it with learned potentials", "space_group": "P6_3/mmc", "cell": {"a": 2.968, "c": 10.242}, "sites": [["Sc", "2a", 0, 0, 0], ["V", "2c", "1/3", "2/3", 0.25], ["N", "4f", "1/3", "2/3", 0.6301]]}}, "values": {"formation_energy_eV_per_atom": -1.698, "energy_above_hull_meV_per_atom": 70, "cohesive_energy_eV_per_atom": 6.27, "band_gap_eV": 0.05, "gap_is_direct": true, "least_direct_gap_eV": 0.05, "density_g_per_cm3": 5.31, "volume_Å3_per_atom": 9.68, "magnetic_order": "none", "dimensions_of_bonding": 3, "is_polar": false, "nearest_neighbours_Å": {"V–N": 2.1, "Sc–N": 2.17}, "neighbours": {"Sc": "6 N at 2.17 Å, 6 Sc at 2.96 Å and 6 V at 3.07 Å [ScN₆ octahedron, angles 86 to 94°]", "V": "6 N at 2.10 Å, 6 V at 2.96 Å and 6 Sc at 3.07 Å [VN₆ trigonal prism]", "N": "3 V at 2.10 Å and 3 Sc at 2.17 Å"}, "lowest_mixture_of_other_formulas": [{"formula": "ScN", "space_group": "Fm-3m", "share_of_atoms": 0.5, "formation_energy_eV_per_atom": -2.18, "structure_is_from": "the Materials Project"}, {"formula": "VN", "space_group": "P-6m2", "share_of_atoms": 0.5, "formation_energy_eV_per_atom": -1.355, "structure_is_from": "the Materials Project"}], "energy_above_that_mixture_meV_per_atom": 70}, "notes_on_the_results": {"notes": ["With a gap as narrow as this crystal's, r²SCAN can put the wrong valley lowest, as it does in Ge.", "Through its 6 N, Sc shares edges with 6 Sc and 6 V, and corners with 6 V. Through its 6 N, V shares edges with 6 Sc and 6 V, and corners with 6 Sc.", "The relaxed crystal is itself among the listed phases, one built by analogy with a form of ScTaN₂.", "No lower state came from starting with parallel or opposed spins.", "The band gap is direct, at Γ.", "In r²SCAN, a gap as narrow as this crystal's is often half the real one, or less."]}, "run_times": {"relaxation_and_ground_state": ["The learned potential PET-OMat, first guess at the structure, which DFT may not use (8 atoms): 7 s on 4 vCPUs (AMD EPYC).", "r²SCAN single point, 6 runs (8 atoms): from 6 s (576 k-points, light settings) to 13 s (576 k-points, spin-polarised, light settings) on 4 vCPUs (AMD EPYC), summing to 57 s.", "r²SCAN single point, 3 runs (16 atoms, 288 k-points, spin-polarised, light settings): 8 to 14 s each on 16 vCPUs (AMD EPYC), summing to 32 s.", "r²SCAN relaxation (8 atoms, 676 k-points, 6 steps): 15 s on 4 vCPUs (AMD EPYC).", "r²SCAN single point with band energies, 2 runs (8 atoms, 676 k-points): 8 s (bands at 4 k-points) and 12 s (bands at 226 k-points) on 4 vCPUs (AMD EPYC).", "Together these used 15 vCPU-minutes."]}}